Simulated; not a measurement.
{"formula": "Rb4PdO4", "space_group": "C2/m", "property": "relaxed structure and formation energy", "method": {"name": "r²SCAN", "program": "dft", "known_error": "On oxides and halides in our tests, it missed measured formation enthalpies by 0.07 eV per atom and volumes by 1% on average. Its competing phases and elements may have used any of our builds. Put on one zero, their energies agreed within 0.13 meV per atom in nine of ten, but about one magnetic run in fifty ended in another state."}, "notes": ["A learned potential took the relaxation's first steps, and DFT finished it. No distortion of lower symmetry was looked for, except any that an order of spins or orbitals brings, so the crystal may be unstable against one.", "The hull is built from a list of measured and predicted phases of these elements, in the same method. Most of those were relaxed by a learned potential and then loosely by DFT, which in a few left the potential's cell as it was.", "In our tests the cohesive energies of 22 transition metals missed by 0.4 eV per atom on average, and a compound carries its elements' errors in proportion.", "A label such as Rb1 counts that element's sites, in the structure's order.", "The formation energy is relative to bcc Rb, fcc Pd (ferromagnetic in r²SCAN, unlike the real metal; the moments lower that metal by about 10 meV per Pd atom) and O₂ molecules.", "Without a U, r²SCAN can turn an insulating oxide or halide with moments into a metal.", "r²SCAN can give a metal moments that are too large, or that the real one lacks, and can choose the wrong order."], "caution": "Some of these results are doubtful; see the notes after them.", "structure": {"cell": {"a": 9.509, "b": 6.519, "c": 6.292, "beta": 104.93}, "sites": [["Rb", "4i", 0.1871, 0, 0.5917], ["Rb", "4i", 0.3761, 0, 0.1455], ["Pd", "2a", 0, 0, 0], ["O", "8j", 0.1045, 0.2103, 0.1982]], "relaxed_in": "r²SCAN", "before_relaxation": {"source": "a calculated one, made by putting other elements into a structure from the Materials Project or the Crystallography Open Database and relaxing it with the learned potential PET-OMat", "space_group": "C2/m", "cell": {"a": 9.777, "b": 6.592, "c": 6.44, "beta": 106.47}, "sites": [["Rb", "4i", 0.1887, 0, 0.585], ["Rb", "4i", 0.3778, 0, 0.1447], ["Pd", "2a", 0, 0, 0], ["O", "8j", 0.1082, 0.21, 0.1942]]}}, "values": {"formation_energy_eV_per_atom": -1.1, "energy_above_hull_meV_per_atom": 21, "cohesive_energy_eV_per_atom": 3.15, "band_gap_eV": 0.0, "states_at_fermi_level_per_eV_per_atom": 0.28, "unenhanced_sommerfeld_coefficient_mJ_per_K2_per_mol_of_atoms": 0.65, "density_g_per_cm3": 4.51, "volume_Å3_per_atom": 20.94, "magnetic_order": "ferromagnetic", "kind_of_order_is_decided_in_this_method": false, "net_moment_μB_per_formula_unit": 2.0, "dimensions_of_bonding": 3, "is_polar": false, "nearest_neighbours_Å": {"Pd–O": 1.95, "Rb–O": 2.76}, "neighbours": {"Rb1": "4 O (2 at 2.76 and 2 at 2.81 Å) [RbO₄, all to one side, with angles of 60, 84, 95 and 139°; 2 more O at 3.63 Å]", "Rb2": "6 O (2 at 2.83, 2 at 2.91 and 2 at 3.02 Å)", "Pd": "4 O at 1.95 Å [PdO₄ square]", "O": "1 Pd at 1.95 Å and 5 Rb at 2.76 to 3.02 Å"}, "shortest_distances_of_other_pairs_Å": {"Rb–Rb": 3.34, "Rb–Pd": 3.46}, "lowest_mixture_of_other_formulas": [{"formula": "Rb2PdO2", "space_group": "Immm", "share_of_atoms": 0.556, "formation_energy_eV_per_atom": -1.117, "structure_is_by_analogy": true}, {"formula": "Rb2O2", "space_group": "Immm", "share_of_atoms": 0.444, "formation_energy_eV_per_atom": -1.125, "structure_is_from": "the Materials Project"}], "energy_above_that_mixture_meV_per_atom": 21}, "notes_on_the_results": {"notes": ["The states at the Fermi level are averaged over about 0.1 eV. Its bands overlap so little that this average may be what gives it most of them, so they and the Sommerfeld coefficient are only rough.", "Another structure of this formula, one from Alexandria in space group I4/m, lies 11 meV per atom above the crystal.", "The magnetic order is undecided, since the lowest states are too close to rank with confidence.", "A distortion to a lower symmetry strains the crystal by up to 0.3% and shifts atoms by up to 0.05 Å, which is averaged out in the structure that is given. Before that averaging, Pd has 4 O (2 at 1.91 and 2 at 1.98 Å).", "Any gap is under 0.05 eV, as the valence and conduction bands touch or nearly do."]}, "run_times": {"relaxation_and_ground_state": ["r²SCAN single point, 2 runs (9 atoms): 7 s (48 k-points, spin-polarised) and 12 s (180 k-points, light settings) on 4 vCPUs.", "r²SCAN single point, 17 runs (spin-polarised): from 4 s (9 atoms, 192 k-points, light settings) to 88 s (18 atoms, 270 k-points) on 16 vCPUs, summing to 7.1 min.", "r²SCAN relaxation, 2 runs (spin-polarised): 16 s (9 atoms, 192 k-points, 5 steps) and 97 s (18 atoms, 112 k-points, 9 steps) on 16 vCPUs (AMD EPYC).", "r²SCAN single point with band energies, 3 runs (9 atoms, 504 k-points, spin-polarised): from 37 s (bands at 30 k-points) to 45 s (bands at 635 k-points) on 16 vCPUs (Intel Xeon), summing to 2.0 min.", "Together these used 3.0 vCPU-hours."]}}